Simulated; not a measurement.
{"formula": "Sr2MgMoO6", "space_group": "I4/m", "property": "elastic stiffness", "method": {"name": "r²SCAN, from the stresses under small strains with the atoms relaxed, at 0 K", "program": "dft", "known_error": "In our tests of r²SCAN on semiconductors and insulators without moments, the bulk modulus was typically 6% from the measured one (167 crystals), and the shear modulus 4%, mostly too high (57)."}, "notes": ["The remaining notes are on the crystal's structure and ground state.", "A measured crystal that otherwise matches it is reported with a distortion to a lower symmetry, which the calculated one lacks.", "The gap in r²SCAN is typically 20 to 30% too narrow, by our tests."], "caution": "Some of these results are doubtful; see the notes after them.", "structure": {"cell": {"a": 5.559, "c": 7.96}, "sites": [["Sr", "4d", 0, 0.5, 0.25], ["Mg", "2a", 0, 0, 0], ["Mo", "2b", 0, 0, 0.5], ["O", "4e", 0, 0, 0.259], ["O", "8h", 0.2238, 0.2946, 0]], "relaxed_in": "r²SCAN", "starting_structure": "a calculated one from the Materials Project"}, "values": {"bulk_modulus_GPa": null, "shear_modulus_GPa": null, "young_modulus_GPa": null, "poisson_ratio": null, "elastically_stable": null, "elastic_constants_GPa": null, "density_g_per_cm3": 5.29}, "ground_state": {"method": "r²SCAN", "program": "dft", "energy_above_hull_meV_per_atom": 0, "magnetic_order": "none"}, "notes_on_the_results": {"notes": ["A strain of about 1% moves atoms by up to 0.29 Å, too far for the stresses to be taken as linear in it, so there are no reliable elastic constants. The crystal is very soft along that motion, or unstable. Atoms of the site O2, counting that element's sites in the structure's order, move furthest, one of them roughly along [1−1−1], under the strain ε₃ = −1%, ε₄ = −1.5%, ε₆ = −1.5% (x along a and y in the plane of a and b).", "A linear fit to the stresses all the same gives, in GPa, C₁₁ = 254, C₁₂ = 69.2, C₁₃ = 119, C₃₃ = 175, C₄₄ = 69.7, C₆₆ = 56.1, C₁₆ = 4.2 (atoms relaxed under strains of about 1%, x along a and y in the plane of a and b). Hill's mean of those gives a bulk modulus of 144 GPa and a shear modulus of 60.5 GPa. These numbers may be far off, and don't count as results."]}, "run_times": {"this_property": ["r²SCAN relaxation in a fixed cell for the elastic constants, 4 runs (10 atoms, 144 k-points): from 17 s (5 steps) to 93 s (13 steps) on 16 vCPUs (AMD EPYC), summing to 3.0 min."]}}